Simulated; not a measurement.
{"material": "C49-TiSi₂ on GaP(001)", "family": "semiconductors under one contact", "design": {"semiconductor": "GaP", "face": "(001)", "contact": "C49-TiSi2"}, "name": "C49-TiSi₂ on GaP(001)", "semiconductor": "GaP", "semiconductor_face": "(001)", "contact": "C49-TiSi2", "contact_structure": "C49", "contact_space_group": "Cmcm", "spin": "none, so any magnetic order is left out", "terminating_element": null, "segregated_element": null, "method": "Periodic cells of alternating semiconductor and contact, each with two interfaces and its own orientation of the contact, which takes the strain. The learned potential PET-MAD chose each cell's endings and arrangement. Our DFT code then relaxed all but the semiconductor's middle in r²SCAN (PAW, 480 eV). A barrier joins r²SCAN's Fermi level to the bulk's HSE06 band edges through the electrostatic potential in that middle, with spin–orbit coupling in the valence edge. It and the interface energy are means of the cell's two interfaces. The interface energy is against the bulk semiconductor and the strained contact, whose strain energy is the learned potential's, at the chemical potentials given, which are in the middle of any range that is left free, and against the pure element for any added atoms. That with no reservoir has each cell at the potentials that favour it least, of those that the two crystals allow. A relaxation has settled once its forces are under 0.12 eV/Å and the next step promises under 0.03 eV, or once they are under 0.35 eV/Å and two steps have gained under 0.03 eV.", "check_against_measurements": {"summary": "The calculated electron barriers were compared with 84 published values, for cleanly laid metals and a few silicides on 16 semiconductors, and their difference between two semiconductors under one contact was 0.42 eV off (root mean square), or 0.38 eV without two partly finished cases. Diamond, SiC, GaN and ZnO were then set aside, as their barriers had been 0.6 to 1.2 eV off in separate checks of changing the contact, and on the other eleven it was 0.30 eV off, against 0.58 eV for predicting none, with barriers that were 0.16 eV too low on average, and nearly 0.4 eV on ZnS, ZnTe and CdTe. The difference between two contacts on one III–V crystal was worse than predicting none, and so was that between two nitrides or other such compounds on Si or Ge. On Ge, counting a later comparison, six of the seven contacts that were calculated under 0.35 eV measure 0.49 to 0.60. The ordered alloys, InAs, GaSb, AlSb, AlP, BP, BAs, BeTe, CdSe, the polar faces of CdS, compound contacts on any of these but Si and Ge, hole barriers, interface energies and the effect of changing the face are unchecked.", "properties": {"electron barrier": {"bar": "missed, with an error in a change of 0.42 eV, against a bar of 0.40 and 1.50 for predicting no change, once two partly finished cases are counted", "least_change_taken_as_resolved": "0.45 eV"}}, "failed": {"a barrier's change between two contacts on one III–V crystal": "an error in a change of 0.22 eV, against a bar of 0.40 and 0.17 for predicting no change", "a barrier's change between two nitrides or other such compounds on Si or Ge": "an error in a change of 0.36 eV, against a bar of 0.40 and 0.26 for predicting no change"}}, "notes": ["every interface is clean and at 0 K; the search lets the outer 3 to 4 Å of each crystal mix, which for a reactive metal can take up most or all of the contact, as that may be only 11 Å thick", "the search is short and can miss the lowest arrangement, and the barriers have no image lowering or band bending", "the k-mesh is shifted to leave out the zone's centre, so states at a band's very edge aren't sampled; a negative barrier means that the Fermi level lies in the band, and its size is rough", "VASP supplied the band edges' small steps from the k-mesh to the true extrema, and the spin–orbit shift"], "caution": "Some of these results are doubtful; see the notes after them.", "electron_barrier_eV": 1.27, "hole_barrier_eV": 0.97, "hse06_band_gap_eV": 2.23, "interface_energy_J_per_m2": 0.27, "interface_energy_with_no_reservoir_J_per_m2": 1.37, "values_are": "means over the cells", "cells_without_a_result": 0, "barrier_standard_error_eV": 0.16, "barrier_standard_error_is": "from the difference between a cell's two interfaces", "chemical_potentials_against_the_elements_eV": {"Ga": -0.53, "P": -0.53, "Ti": -0.83, "Si": -0.41}, "cells": [{"contact_face": "(010)", "contact_strains_percent": [-2.3, -3.3], "area_angstrom2": 59.4, "formula": "Ga36P42Si50Ti31", "electron_barrier_eV": 1.27, "hole_barrier_eV": 0.97, "interface_energy_J_per_m2": 0.27, "rough_electron_barriers_at_the_semiconductors_upper_and_lower_faces_from_the_field_in_its_middle_eV": [1.1, 1.43], "k_mesh": [4, 4, 1], "largest_force_eV_per_angstrom": 0.051, "relaxation_settled": true, "thickest_mixed_layer_angstrom": 1.9, "contact_atoms": 81, "contact_atoms_over_3.6_angstrom_from_the_semiconductors": 50, "structure_from_the_learned_potential": {"lattice_angstrom": [[7.707, 0.0, 0.0], [0.0, 7.707, 0.0], [1.536, -1.153, 45.267]], "species": ["Si", "Si", "Si", "Si", "Si", "Si", "Si", "Si", "Si", "Si", "Ti", "Ti", "Ti", "Ti", "Ti", "P", "P", "P", "P", "P", "Ga", "Ga", "Ga", "Ga", "P", "P", "P", "P", "Ga", "Ga", "Ga", "Ga", "P", "P", "P", "P", "Ga", "Ga", "Ga", "Ga", "P", "P", "P", "P", "Ga", "Ga", "Ga", "Ga", "P", "P", "P", "P", "Ga", "Ga", "Ga", "Ga", "P", "P", "P", "P", "Ga", "Ga", "Ga", "Ga", "P", "P", "P", "P", "Ga", "Ga", "Ga", "Ga", "P", "P", "P", "P", "Ga", "Ga", "Ga", "Ga", "P", "P", "P", "P", "Ga", "Ga", "Ti", "Ga", "Ga", "P", "P", "P", "P", "P", "Ti", "Ti", "Ti", "Ti", "Ti", "Si", "Si", "Si", "Si", "Si", "Si", "Si", "Si", "Si", "Si", "Ti", "Ti", "Ti", "Ti", "Ti", "Si", "Si", "Si", "Si", "Si", "Si", "Si", "Si", "Si", "Si", "Ti", "Ti", "Ti", "Ti", "Ti", "Si", "Si", "Si", "Si", "Si", "Si", "Si", "Si", "Si", "Si", "Ti", "Ti", "Ti", "Ti", "Ti", "Si", "Si", "Si", "Si", "Si", "Si", "Si", "Si", "Si", "Si", "Ti", "Ti", "Ti", "Ti", "Ti"], "cartesian_positions_angstrom": [[5.78, 7.706, -16.379], [1.158, 1.543, -16.364], [2.695, 6.162, -16.365], [5.016, 5.386, -16.362], [6.543, 2.317, -16.361], [1.926, 3.852, -16.355], [4.237, 3.074, -16.352], [7.322, 4.632, -16.352], [0.389, 6.945, -16.352], [3.463, 0.758, -16.35], [4.257, 6.902, -14.366], [7.308, 0.795, -14.365], [1.151, 5.397, -14.342], [2.704, 2.304, -14.342], [5.782, 3.852, -14.292], [0.396, 3.127, -13.528], [3.458, 4.574, -13.525], [6.557, 6.288, -13.499], [5.007, 1.414, -13.502], [1.926, 7.702, -13.222], [0.065, 7.448, -11.64], [3.789, 0.259, -11.641], [7.088, 3.693, -11.479], [4.479, 4.011, -11.479], [3.976, 5.968, -10.254], [7.589, 1.738, -10.253], [0.074, 5.614, -10.212], [3.78, 2.093, -10.212], [2.025, 5.762, -8.892], [1.831, 1.945, -8.89], [5.714, 1.863, -8.834], [5.851, 5.844, -8.834], [1.929, -0.001, -7.527], [5.78, 3.853, -7.529], [1.928, 3.853, -7.501], [5.781, -0.001, -7.424], [3.864, 3.848, -6.141], [3.833, -0.003, -6.121], [-0.008, 3.862, -6.142], [0.025, 0.005, -6.122], [3.854, 5.781, -4.769], [3.854, 1.927, -4.769], [0.0, 5.781, -4.769], [0.0, 1.927, -4.769], [5.781, 1.927, -3.406], [5.781, 5.781, -3.406], [1.927, 1.927, -3.406], [1.927, 5.781, -3.406], [5.781, 3.854, -2.044], [5.781, 0.0, -2.044], [1.927, 3.854, -2.044], [1.927, 0.0, -2.044], [0.0, 0.0, -0.681], [0.0, 3.854, -0.681], [3.854, 0.0, -0.681], [3.854, 3.854, -0.681], [0.0, 1.927, 0.681], [0.0, 5.781, 0.681], [3.854, 1.927, 0.681], [3.854, 5.781, 0.681], [1.927, 5.781, 2.044], [1.927, 1.927, 2.044], [5.781, 5.781, 2.044], [5.781, 1.927, 2.044], [1.927, 0.0, 3.406], [1.927, 3.854, 3.406], [5.781, 0.0, 3.406], [5.781, 3.854, 3.406], [3.854, 3.854, 4.769], [3.854, 0.0, 4.769], [7.708, 3.854, 4.769], [7.708, 0.0, 4.769], [3.861, 5.773, 6.105], [3.855, 1.918, 6.166], [7.704, 5.787, 6.106], [7.698, 1.935, 6.166], [1.931, 5.776, 7.419], [5.782, 5.782, 7.452], [1.923, 1.926, 7.53], [5.776, 1.927, 7.55], [5.815, 7.672, 8.867], [5.746, 3.89, 8.865], [1.896, 7.677, 8.876], [1.956, 3.878, 8.882], [3.924, 7.585, 10.212], [7.634, 3.971, 10.214], [1.922, 5.784, 10.408], [4.321, 4.842, 10.506], [7.228, 6.71, 10.507], [4.193, 1.157, 12.182], [7.352, 2.706, 12.19], [1.099, 7.305, 12.28], [2.738, 4.263, 12.282], [5.77, 5.785, 12.292], [6.514, 0.4, 13.13], [5.027, 3.465, 13.132], [1.919, 1.932, 13.139], [0.371, 4.976, 13.143], [3.465, 6.595, 13.143], [0.371, 1.16, 15.146], [7.307, 6.555, 15.146], [5.772, 1.932, 15.148], [4.236, 5.017, 15.147], [1.917, 5.784, 15.146], [3.464, 2.702, 15.148], [2.682, 0.394, 15.15], [1.154, 3.47, 15.15], [4.995, 7.328, 15.158], [6.548, 4.241, 15.158], [2.692, 4.242, 17.15], [5.772, 5.784, 17.156], [4.229, 1.162, 17.156], [1.144, 7.325, 17.15], [7.315, 2.697, 17.155], [5.003, 3.471, 17.786], [0.377, 5.012, 17.78], [6.54, 0.388, 17.786], [3.457, 6.555, 17.78], [1.918, 1.929, 17.791], [4.23, 5.013, 19.398], [7.315, 6.553, 19.398], [5.773, 1.929, 19.404], [2.69, 0.386, 19.402], [1.147, 3.472, 19.401], [6.543, 4.242, 20.036], [1.919, 5.784, 20.036], [0.378, 1.159, 20.036], [5.002, 7.325, 20.036], [3.46, 2.701, 20.035], [5.773, 5.784, 22.024], [1.148, 7.326, 22.024], [7.314, 2.701, 22.024], [4.231, 1.16, 22.024], [2.69, 4.243, 22.024], [5.002, 3.471, 22.036], [0.378, 5.012, 22.036], [6.544, 0.388, 22.036], [3.461, 6.554, 22.036], [1.919, 1.93, 22.035], [4.232, 5.01, 24.025], [7.314, 6.552, 24.025], [5.772, 1.927, 24.024], [2.69, 0.386, 24.024], [1.149, 3.469, 24.024], [6.544, 4.239, 24.664], [1.92, 5.781, 24.668], [0.377, 1.158, 24.663], [5.001, 7.323, 24.668], [3.46, 2.698, 24.668], [5.775, 5.778, 26.279], [1.148, 7.325, 26.278], [7.315, 2.698, 26.279], [4.229, 1.156, 26.284], [2.694, 4.24, 26.283], [0.383, 5.01, 26.904], [3.462, 6.552, 26.902], [1.918, 1.933, 26.912], [6.54, 0.388, 26.905], [5.005, 3.464, 26.912]]}, "structure_relaxed_in_r2scan": {"lattice_angstrom": [[7.707, 0.0, 0.0], [0.0, 7.707, 0.0], [1.533, -1.15, 45.321]], "species": ["Si", "Si", "Si", "Si", "Si", "Si", "Si", "Si", "Si", "Si", "Ti", "Ti", "Ti", "Ti", "Ti", "P", "P", "P", "P", "P", "Ga", "Ga", "Ga", "Ga", "P", "P", "P", "P", "Ga", "Ga", "Ga", "Ga", "P", "P", "P", "P", "Ga", "Ga", "Ga", "Ga", "P", "P", "P", "P", "Ga", "Ga", "Ga", "Ga", "P", "P", "P", "P", "Ga", "Ga", "Ga", "Ga", "P", "P", "P", "P", "Ga", "Ga", "Ga", "Ga", "P", "P", "P", "P", "Ga", "Ga", "Ga", "Ga", "P", "P", "P", "P", "Ga", "Ga", "Ga", "Ga", "P", "P", "P", "P", "Ga", "Ga", "Ti", "Ga", "Ga", "P", "P", "P", "P", "P", "Ti", "Ti", "Ti", "Ti", "Ti", "Si", "Si", "Si", "Si", "Si", "Si", "Si", "Si", "Si", "Si", "Ti", "Ti", "Ti", "Ti", "Ti", "Si", "Si", "Si", "Si", "Si", "Si", "Si", "Si", "Si", "Si", "Ti", "Ti", "Ti", "Ti", "Ti", "Si", "Si", "Si", "Si", "Si", "Si", "Si", "Si", "Si", "Si", "Ti", "Ti", "Ti", "Ti", "Ti", "Si", "Si", "Si", "Si", "Si", "Si", "Si", "Si", "Si", "Si", "Ti", "Ti", "Ti", "Ti", "Ti"], "cartesian_positions_angstrom": [[5.783, 7.702, -16.399], [1.16, 1.538, -16.382], [2.698, 6.16, -16.382], [5.017, 5.379, -16.377], [6.548, 2.318, -16.377], [1.929, 3.849, -16.381], [4.237, 3.073, -16.369], [7.328, 4.624, -16.369], [0.395, 6.942, -16.373], [3.463, 0.756, -16.373], [4.275, 6.897, -14.397], [7.292, 0.8, -14.397], [1.174, 5.39, -14.361], [2.684, 2.307, -14.361], [5.783, 3.848, -14.304], [0.386, 3.148, -13.534], [3.473, 4.548, -13.534], [6.593, 6.298, -13.522], [4.973, 1.399, -13.522], [1.929, 7.702, -13.213], [0.058, 7.457, -11.642], [3.8, 0.244, -11.642], [7.098, 3.693, -11.489], [4.468, 4.008, -11.488], [3.98, 5.965, -10.248], [7.586, 1.736, -10.248], [0.071, 5.617, -10.212], [3.786, 2.084, -10.212], [2.022, 5.759, -8.898], [1.835, 1.946, -8.898], [5.711, 1.854, -8.835], [5.854, 5.849, -8.834], [1.928, -0.001, -7.533], [5.781, 3.852, -7.535], [1.928, 3.852, -7.5], [5.781, -0.002, -7.42], [3.866, 3.846, -6.148], [3.828, -0.004, -6.126], [-0.011, 3.861, -6.148], [0.028, 0.004, -6.126], [3.854, 5.781, -4.769], [3.854, 1.927, -4.769], [0.0, 5.781, -4.769], [0.0, 1.927, -4.769], [5.781, 1.927, -3.406], [5.781, 5.781, -3.406], [1.927, 1.927, -3.406], [1.927, 5.781, -3.406], [5.781, 3.854, -2.044], [5.781, 0.0, -2.044], [1.927, 3.854, -2.044], [1.927, 0.0, -2.044], [0.0, 0.0, -0.681], [0.0, 3.854, -0.681], [3.854, 0.0, -0.681], [3.854, 3.854, -0.681], [0.0, 1.927, 0.681], [0.0, 5.781, 0.681], [3.854, 1.927, 0.681], [3.854, 5.781, 0.681], [1.927, 5.781, 2.044], [1.927, 1.927, 2.044], [5.781, 5.781, 2.044], [5.781, 1.927, 2.044], [1.927, 0.0, 3.406], [1.927, 3.854, 3.406], [5.781, 0.0, 3.406], [5.781, 3.854, 3.406], [3.854, 3.854, 4.769], [3.854, 0.0, 4.769], [7.708, 3.854, 4.769], [7.708, 0.0, 4.769], [3.863, 5.774, 6.109], [3.86, 1.918, 6.162], [7.698, 5.787, 6.109], [7.7, 1.935, 6.162], [1.926, 5.78, 7.425], [5.78, 5.781, 7.469], [1.926, 1.926, 7.528], [5.78, 1.926, 7.552], [5.829, 7.671, 8.879], [5.73, 3.89, 8.878], [1.89, 7.675, 8.86], [1.96, 3.886, 8.86], [3.919, 7.589, 10.197], [7.639, 3.97, 10.195], [1.925, 5.782, 10.421], [4.319, 4.85, 10.519], [7.236, 6.707, 10.521], [4.189, 1.141, 12.198], [7.363, 2.717, 12.198], [1.091, 7.291, 12.289], [2.754, 4.275, 12.29], [5.774, 5.782, 12.266], [6.51, 0.4, 13.128], [5.042, 3.457, 13.128], [1.922, 1.929, 13.139], [0.375, 4.95, 13.153], [3.468, 6.617, 13.153], [0.374, 1.157, 15.139], [7.31, 6.545, 15.142], [5.775, 1.929, 15.144], [4.239, 5.021, 15.142], [1.921, 5.783, 15.139], [3.468, 2.701, 15.139], [2.686, 0.39, 15.149], [1.157, 3.468, 15.149], [5.003, 7.334, 15.16], [6.547, 4.232, 15.16], [2.696, 4.242, 17.165], [5.775, 5.782, 17.172], [4.233, 1.162, 17.174], [1.147, 7.323, 17.165], [7.317, 2.695, 17.175], [5.005, 3.471, 17.792], [0.381, 5.01, 17.79], [6.544, 0.386, 17.792], [3.461, 6.554, 17.79], [1.921, 1.929, 17.794], [4.232, 5.012, 19.385], [7.317, 6.552, 19.385], [5.775, 1.929, 19.385], [2.693, 0.388, 19.385], [1.15, 3.469, 19.386], [6.545, 4.241, 20.031], [1.921, 5.782, 20.029], [0.38, 1.157, 20.031], [5.004, 7.323, 20.031], [3.463, 2.699, 20.031], [5.775, 5.782, 22.039], [1.15, 7.324, 22.039], [7.316, 2.699, 22.038], [4.233, 1.157, 22.039], [2.692, 4.24, 22.038], [5.004, 3.47, 22.041], [0.38, 5.012, 22.041], [6.545, 0.387, 22.041], [3.462, 6.552, 22.041], [1.921, 1.928, 22.041], [4.231, 5.012, 24.047], [7.316, 6.553, 24.05], [5.776, 1.927, 24.047], [2.694, 0.386, 24.047], [1.149, 3.47, 24.046], [6.543, 4.244, 24.693], [1.921, 5.78, 24.701], [0.382, 1.154, 24.694], [5.004, 7.325, 24.701], [3.462, 2.699, 24.699], [5.775, 5.782, 26.296], [1.15, 7.322, 26.296], [7.316, 2.699, 26.277], [4.232, 1.158, 26.296], [2.693, 4.239, 26.296], [0.38, 5.004, 26.912], [3.462, 6.552, 26.901], [1.917, 1.93, 26.909], [6.546, 0.393, 26.912], [5.007, 3.467, 26.909]]}}], "notes_on_the_results": {"notes": ["in cell 1 the two interfaces together are rich in the semiconductor's anions, as the search could choose among a face's endings and add atoms; a real contact with fewer to draw on could have another barrier", "in its cell the two crystals have mixed, so the interface isn't abrupt: the barrier there is that of the mixed layer found, and not of the contact's own crystal and face, and the interface energy includes the heat of that reaction, as far as this thin cell and short search let it go", "the search could add or remove atoms at the chemical potentials given, as if from a reservoir, and the interface energy includes what that gained; had the two crystals been their only source, with pure elements left over, the same cells would give 1.37 J/m², or less if those elements reacted in turn"]}, "run_times": ["structure search with the learned potential PET-MAD (159 atoms): 933 s on 16 vCPUs (AMD EPYC).", "r²SCAN relaxation in our DFT code (159 atoms): 156 s on 16 vCPUs (AMD EPYC).", "r²SCAN single point in our DFT code (159 atoms): 886 s on 16 vCPUs (AMD EPYC)."]}